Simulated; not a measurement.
{"subject": "β-Ga₂O₃ with As on 1.67% of the Ga sites (6.3×10²⁰ cm⁻³)", "series": ["Dopants on 1.67% of the Ga sites of β-Ga₂O₃ (6.3×10²⁰ cm⁻³)", "As on Ga in β-Ga₂O₃"], "host": {"name": "β-Ga₂O₃", "space_group": "C2/m", "conventional_vectors_ang": {"a": [12.256, 0.0, 0.005], "b": [0.0, 3.04, 0.0], "c": [-1.389, 0.0, 5.641]}, "about": "Its lattice was relaxed beforehand in our DFT code, with r²SCAN.", "conduction_edge_at": "Γ", "valence_edge_at": "a point 0.70 Å⁻¹ from Γ"}, "cell": {"about": "One neutral dopant in a periodic cell with the undoped lattice, so the dopants form an ordered array, all of them substitutional, with no pairs, clusters or compensating defects. It doesn't show whether so much can be dissolved, or how much of it would be active in a real sample. In particular, one neutral dopant can't form a negative DX centre by taking another's electron.", "formula": "Ga59O90As", "nearest_dopants_apart_ang": 12.1, "vectors_ang": [[7.517, 7.599, -5.638], [7.517, -7.599, -5.638], [-10.868, 0.0, -5.646]]}, "structure": {"method": "r²SCAN in VASP 6.6.1 (our patched build), on a k-mesh of 3×3×3, through Γ, with our own optimiser. PBEsol first relaxed 12 starts with no symmetry in a cell of 60 atoms: the dopant on each of the 2 distinct sites, and on the best one or two, with its neighbours moved out or in, with a bond broken in either of two ways, and shaken. r²SCAN then relaxed the lowest few there, each with the symmetry that it nearly had, and the best once more with no symmetry and a bond stretched. That search was repeated in a cell of 30 atoms, where free electrons cost more, and its best form, if new, was tried too. The lowest, and up to five others that might be lower at this concentration, were then relaxed in this cell. A form with less symmetry is taken only if it's lower by about 0.03 eV. In r²SCAN, a dopant whose valence differs from the replaced atom's began with a moment, and unless one is given lost it, or was lower without it. A hybrid's own relaxation, which wasn't run, might trap a carrier that this leaves free.", "known_error": "The search can miss a lower form for a dopant with two or more spare electrons. ", "site": "Ga 4i, beside 6 O", "point_group": "m", "keeps_the_site's_symmetry": true, "dopant's_move_ang": 0.11, "bonds_ang": ["O 1.917", "O 1.917", "O 1.991", "O 2.227", "O 2.365", "O 2.365"], "the_replaced_atom's_bonds_ang": ["O 1.938", "O 1.945", "O 1.945", "O 2.012", "O 2.073", "O 2.073"], "atoms_near_the_dopant_ang": ["As 0.000 0.000 0.000", "O -0.402 1.506 1.116", "O -0.402 -1.506 1.116", "O 1.944 0.000 0.429", "O -2.072 0.000 -0.814", "O 0.066 -1.758 -1.581", "O 0.066 1.759 -1.581", "Ga -0.064 3.077 -0.123", "Ga -0.064 -3.077 -0.123", "Ga -1.808 -1.531 -2.172", "Ga -1.808 1.531 -2.172", "Ga 0.053 1.526 2.918", "Ga 0.053 -1.526 2.917", "O 1.046 0.000 3.167", "Ga 2.907 -1.558 0.587", "Ga 2.907 1.558 0.587", "Ga -3.350 0.000 0.529", "O 2.376 0.000 -2.433", "Ga 1.430 -1.546 -2.800", "Ga 1.430 1.546 -2.800", "O 1.844 3.034 0.271", "O 1.845 -3.033 0.271", "O -1.421 0.000 -3.319", "O -2.825 0.000 2.297", "O -1.984 3.057 -0.751", "O -1.984 -3.057 -0.751"], "other_forms": [{"energy_over_it_eV": 0.18, "site": "Ga 4i, beside 4 O", "point_group": "m", "keeps_the_site's_symmetry": true, "dopant's_move_ang": 0.25, "bonds_ang": ["O 1.811", "O 1.857", "O 1.857", "O 2.222"]}], "notes": ["Another site or form lies close, and the other methods might prefer it."]}, "lattice_strain": {"method": "r²SCAN in VASP 6.6.1 (our patched build): the doped cell's stress, less the undoped cell's and corrected for the plane waves' cutoff and the forces left on its atoms, over the host's stiffness. This is the strain that would free the cell, to first order, averaged over the dopant's orientations. It includes the free carriers' own effect. The bands below are at the undoped lattice, and the gap's further change is the undoped host's under this strain, in r²SCAN.", "known_error": "Against measured lattices, for 17 dopants in Si, Ge, diamond, GaAs, GaSb and two oxides, the median error in the strain over the dopants' density was 0.25 Å³, or 9%, with every sign right, which passed our check. In those oxides, Nb's in SrTiO₃ was 1% too large, and Sn's in In₂O₃ 37% too small. It has no layered host.", "mean_linear_strain_percent": 0.185, "by_axis_percent": {"along a": 0.295, "along b": 0.157, "normal to a and b": 0.104}, "linear_strain_over_the_dopants'_density_ang3": 2.92, "gap's_further_change_eV": -0.043}, "bands": {"method": "Each method is a self-consistent run in VASP 6.6.1 (our patched build) on the structure above, with a Gaussian smearing of 0.08 eV and no spin–orbit coupling. Our own script unfolds its orbitals by projecting them on the host's Bloch states. A doped cell's band edge is where most of the weight of the host's edge state has gone, so the dopant's own states may lie in the gap beyond it. Where the dopant splits degenerate states, an edge or valley is the mean of those that fold onto one k-point of the cell. Changes are from the same cell with no dopant, and an edge's own shift is against the mean potential at the cores of the host's atoms beyond the dopant's neighbours. A share on an atom is that of the weight within all the atoms' spheres. Carriers count as free where over half of their orbital (or 35%, if that gives a whole number of them) lies on the host's few states nearest the edge, or nearly all on its nearest dozen, and the edge itself holds some. Two filled orbitals that share one such state evenly count as one. The plane waves reach 430 eV, with the PAW files As_GW, Ga_d_GW and O_GW. The array folds host states near the conduction edge onto each other, and the dopant's self-consistent potential mixes them. The scattering potential is the root-mean-square matrix element between those that first become nearly level, about 0.92 eV from the edge and 0.56 Å⁻¹ apart, times the cell's volume. Where a second band is nearly level at the same wavevector, the mean includes the element with it too, which may be zero by symmetry. In the Born approximation the rate of scattering between them goes as its square. It isn't a mobility, and says nothing of scattering between other states. It's left out where the dopant mixes them strongly with further levels. Levels are from the doped cell's valence edge, and their ranges are over the k-points that were run. The dopant's own are the states with over a quarter of their weight on it, within the energies that were looked at.", "known_error": "Which of a dopant's carriers are bound, and its own levels, weren't checked against measurements, and one dopant in a cell can't be a mixture of charge states. Mo on 6.25% of In₂O₃'s In sites has no free electrons here in HSE06, though measured Mo-doped films have 2 to 5×10²⁰ cm⁻³. In our tests on F in ZnO and Al in Si, a cutoff of 620 eV with finer grids moved the meta-GGAs' change of gap, Fermi level and mass by at most 1%. For Al in 54 atoms of Si, a finer k-mesh moved HSE06's by 3%, 1% and under 1%. The array's shape matters. For 147 dopants in two shapes of cell, scaled to one concentration, r²SCAN's change of gap differed by a median of 0.012 eV (28% of it), and for one in ten by over 0.04 eV, or more than its own size. ", "r²SCAN, a meta-GGA": {"k_mesh": "3×3×3, through Γ", "spin": "It was run without spin.", "outcome": "It gives no free carriers.", "undoped_gap_eV": 2.964, "gap_change_eV": 0.189, "conduction_edge": {"shift_eV": 0.172, "weight_kept_percent": 86, "on_the_dopant_percent": 2.9, "split_between": [{"shift_eV": -1.491, "weight_percent": 14}, {"shift_eV": 0.172, "weight_percent": 86}]}, "valence_edge": {"shift_eV": -0.017, "weight_kept_percent": 98, "on_the_dopant_percent": 0.0, "split_between": [{"shift_eV": -0.12, "weight_percent": 9}, {"shift_eV": -0.005, "weight_percent": 88}]}, "gap_between_the_cell's_filled_and_empty_bands_at_the_k_points_run_eV": 1.585, "conduction_band_at_the_level_that_one_electron_for_each_dopant_would_reach": {"slope_over_the_undoped_band's": 0.96, "with_only_the_seven_nearest_put_down_to_the_array": 0.95, "with_the_array's_own_slowing": 0.92, "weight_kept_percent": 93, "on_the_dopant_percent": 1.0, "mostly_in_its_shell": "s", "on_the_replaced_atom_when_undoped_percent": 0.9}, "scattering_potential_for_electrons_eV_ang3": 120.0, "impurity_bands_in_the_gap": [{"mean_eV": 1.55, "range_eV": [1.49, 1.57], "filled_percent": 100, "on_the_dopant_percent": 28, "on_its_neighbours_percent": 57, "can_hold_electrons": 2}], "dopant's_own_levels": [{"shell": "s", "lies": "in the gap", "mean_eV": 1.55, "range_eV": [1.49, 1.57], "filled_percent": 100, "on_the_dopant_percent": 28}], "energies_looked_at_eV": [-1.2, 6.7], "notes": ["The cell's own gap is narrower than that between these edges, since other states lie between them."]}, "TASK, a meta-GGA made for band gaps": {"k_mesh": "3×3×3, through Γ", "spin": "It was run without spin.", "outcome": "It gives no free carriers.", "undoped_gap_eV": 4.06, "gap_change_eV": 0.149, "conduction_edge": {"shift_eV": 0.133, "weight_kept_percent": 91, "on_the_dopant_percent": 1.5, "split_between": [{"shift_eV": -2.305, "weight_percent": 8}, {"shift_eV": 0.133, "weight_percent": 91}]}, "valence_edge": {"shift_eV": -0.016, "weight_kept_percent": 97, "on_the_dopant_percent": 0.0, "split_between": [{"shift_eV": -0.127, "weight_percent": 11}, {"shift_eV": -0.002, "weight_percent": 86}]}, "gap_between_the_cell's_filled_and_empty_bands_at_the_k_points_run_eV": 2.393, "conduction_band_at_the_level_that_one_electron_for_each_dopant_would_reach": {"slope_over_the_undoped_band's": 0.96, "with_only_the_seven_nearest_put_down_to_the_array": 0.96, "with_the_array's_own_slowing": 0.93, "weight_kept_percent": 94, "on_the_dopant_percent": 0.8, "mostly_in_its_shell": "p", "on_the_replaced_atom_when_undoped_percent": 0.9}, "scattering_potential_for_electrons_eV_ang3": 110.0, "impurity_bands_in_the_gap": [{"mean_eV": 1.81, "range_eV": [1.77, 1.82], "filled_percent": 100, "on_the_dopant_percent": 29, "on_its_neighbours_percent": 59, "can_hold_electrons": 2}], "dopant's_own_levels": [{"shell": "s", "lies": "in the gap", "mean_eV": 1.81, "range_eV": [1.77, 1.82], "filled_percent": 100, "on_the_dopant_percent": 29}], "energies_looked_at_eV": [-1.2, 7.7], "notes": ["The cell's own gap is narrower than that between these edges, since other states lie between them."]}, "LAK, a meta-GGA made for gaps and bonding": {"k_mesh": "3×3×3, through Γ", "spin": "It was run without spin.", "outcome": "It gives no free carriers.", "undoped_gap_eV": 3.245, "gap_change_eV": 0.182, "conduction_edge": {"shift_eV": 0.165, "weight_kept_percent": 87, "on_the_dopant_percent": 2.6, "split_between": [{"shift_eV": -1.633, "weight_percent": 12}, {"shift_eV": 0.165, "weight_percent": 87}]}, "valence_edge": {"shift_eV": -0.017, "weight_kept_percent": 97, "on_the_dopant_percent": 0.0, "split_between": [{"shift_eV": -0.119, "weight_percent": 10}, {"shift_eV": -0.004, "weight_percent": 87}]}, "gap_between_the_cell's_filled_and_empty_bands_at_the_k_points_run_eV": 1.729, "conduction_band_at_the_level_that_one_electron_for_each_dopant_would_reach": {"slope_over_the_undoped_band's": 0.96, "with_only_the_seven_nearest_put_down_to_the_array": 0.95, "with_the_array's_own_slowing": 0.92, "weight_kept_percent": 93, "on_the_dopant_percent": 1.0, "mostly_in_its_shell": "p", "on_the_replaced_atom_when_undoped_percent": 0.9}, "scattering_potential_for_electrons_eV_ang3": 120.0, "impurity_bands_in_the_gap": [{"mean_eV": 1.68, "range_eV": [1.63, 1.7], "filled_percent": 100, "on_the_dopant_percent": 29, "on_its_neighbours_percent": 57, "can_hold_electrons": 2}], "dopant's_own_levels": [{"shell": "s", "lies": "in the gap", "mean_eV": 1.69, "range_eV": [1.63, 1.7], "filled_percent": 100, "on_the_dopant_percent": 29}], "energies_looked_at_eV": [-1.2, 6.9], "notes": ["The cell's own gap is narrower than that between these edges, since other states lie between them."]}, "no_result": {"HSE06": "It wasn't run in this cell."}, "agreement": "The methods agree on the number of free carriers. At the undoped lattice the gap widens in r²SCAN, TASK and LAK."}, "run_times": ["PBEsol relaxation of a doped cell in VASP, 24 runs (30 to 60 atoms): 51 to 690 s each on 8 vCPUs (AMD EPYC, Intel Xeon).", "r²SCAN relaxation of a doped cell in VASP, 12 runs (30 to 150 atoms): 618 to 12,625 s each on 32 vCPUs (AMD EPYC, Intel Xeon).", "r²SCAN relaxation of a doped cell in VASP, 2 runs (30 atoms): 1,636 to 1,684 s each on 16 vCPUs (AMD EPYC, Intel Xeon).", "r²SCAN bands of the doped cell in VASP (150 atoms): 2,818 s on 32 vCPUs (AMD EPYC).", "r²SCAN bands of the undoped cell in VASP (150 atoms): 3,555 s on 32 vCPUs (AMD EPYC).", "TASK bands of the doped cell in VASP (150 atoms): 3,302 s on 32 vCPUs (AMD EPYC).", "TASK bands of the undoped cell in VASP (150 atoms): 3,076 s on 32 vCPUs (Intel Xeon).", "LAK bands of the doped cell in VASP (150 atoms): 3,094 s on 32 vCPUs (AMD EPYC).", "LAK bands of the undoped cell in VASP (150 atoms): 3,774 s on 32 vCPUs (AMD EPYC).", "r²SCAN stress of the doped cell in VASP (150 atoms): 5,066 s on 32 vCPUs (AMD EPYC).", "r²SCAN stress of the undoped cell in VASP (150 atoms): 4,655 s on 32 vCPUs (AMD EPYC)."]}